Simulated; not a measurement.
{"formula": "SrMgSn", "space_group": "P6_3mc", "property": "Bader charges", "method": {"name": "r²SCAN, with Bader's analysis of the density", "program": "our DFT code", "known_error": "In our tests on over 100 crystals, our DFT code's and VASP's mean charges of an element differed by 0.01 e in the median, and by about 0.3 e at most, in perchlorates, where our DFT code's match a calculation with all the electrons."}, "notes": ["A Bader charge is not an oxidation state: in a salt it's usually smaller, and in an alloy it also counts how the atoms share the space.", "Our own script averages the atoms' charges, and gives any maximum of the density on a bond between two like atoms of a non-metal or metalloid to those atoms.", "Electrons between the atoms, as in an electride, count as an atom's unless the density has a maximum there.", "The values leave out spin–orbit coupling."], "caution": "The crystal's structure or ground state is in some doubt; see the notes after the results.", "values": {"mean_charges_e": {"Sr": 1.31, "Mg": 1.31, "Sn": -2.63}, "mean_basin_volumes_Å3": {"Sr": 21.4, "Mg": 10.4, "Sn": 57.8}}, "structure": {"cell": {"a": 5.005, "c": 8.252}, "sites": [["Sr", "2a", 0, 0, 0], ["Mg", "2b", "1/3", "2/3", 0.2177], ["Sn", "2b", "1/3", "2/3", 0.7879]], "relaxed_in": "r²SCAN", "starting_structure": "a calculated one from the Alexandria database"}, "ground_state": {"method": "r²SCAN", "program": "our DFT code", "energy_above_hull_meV_per_atom": 51, "magnetic_order": "none"}, "notes_on_the_results": {"notes": ["The remaining notes are on the crystal's structure and ground state.", "The crystal lies 51 meV per atom above another structure of this formula, a measured one (COD 1523525) in space group Pnma.", "The ground state's bands, in r²SCAN, touch or overlap only slightly, and that functional can close a real gap."]}, "run_times": {"this_property": ["Our DFT code, r²SCAN single point with Bader charges (6 atoms, 600 k-points): 33 s on 4 vCPUs (Intel Xeon)."]}}